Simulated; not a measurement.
{"formula": "Ni3Al2Si", "space_group": "Cmmm", "property": "plasma frequency and Fermi velocity", "method": {"name": "r²SCAN", "program": "The DFT code and BoltzTraP2 26.3.1", "known_error": "In our tests on 28 metals, its plasma frequencies missed the measured ones by 13% in the median and were mostly too high, most of all in the magnets Fe and FeSn, at 1.7 and 2.6 times the measured."}, "notes": ["BoltzTraP2 interpolated the bands from 475 irreducible k-points. The sums over the Fermi surface are at 300 K, without spin–orbit coupling. The plasma frequency is Drude's, unscreened. All electrons are taken to have one mean free path λ, which isn't calculated. Correlations that make electrons heavier are left out."], "values": {"plasma_frequency_eV": 5.54, "rms_fermi_velocity_1e5_m_per_s": 6.21, "resistivity_times_mean_free_path_1e-16_ohm_m2": 11.1, "lowest_plasma_frequency_eV": 4.32, "highest_plasma_frequency_eV": 6.83, "resistivity_times_mean_free_path_along_best_axis_1e-16_ohm_m2": 8.37, "resistivity_times_mean_free_path_along_worst_axis_1e-16_ohm_m2": 14.7}, "structure": {"cell": {"a": 3.251, "b": 11.576, "c": 3.66}, "sites": [["Ni", "2a", 0, 0, 0], ["Ni", "4j", 0, 0.1605, 0.5], ["Al", "4i", 0, 0.3379, 0], ["Si", "2c", 0.5, 0, 0.5]], "relaxed_in": "r²SCAN", "starting_structure": "a calculated one from the Alexandria database"}, "ground_state": {"method": "r²SCAN", "program": "dft", "energy_above_hull_meV_per_atom": 89, "magnetic_order": "none"}, "notes_on_the_results": {"notes": ["The plasma frequency is 6.83 eV along a, 5.18 along c and 4.32 along b, with a root mean square of 5.54. On their own k-mesh, these sums have 0.35 states per eV and atom at the Fermi level.", "The resistivity times λ is 8.37 × 10⁻¹⁶ Ω m² along a, 12.0 along c and 14.7 along b, with a harmonic mean of 11.1."]}, "run_times": {"this_property": ["r²SCAN single point with band energies, 2 runs (6 atoms, 672 k-points): 17 s (bands at 320 k-points) and 18 s (bands at 190 k-points) on 4 vCPUs (Intel Xeon).", "r²SCAN single point with band energies (6 atoms, 672 k-points, bands at 475 k-points): 11 s on 16 vCPUs (Intel Xeon).", "BoltzTraP2, band interpolation and Boltzmann transport, 2 runs (6 atoms, 3 bands): 7 s (475 irreducible k-points) and 8 s (190 irreducible k-points) on 4 vCPUs (AMD EPYC).", "Together these used 6.3 vCPU-minutes."]}}